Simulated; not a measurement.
{"formula": "Bi3Te2Se", "space_group": "P-3m1", "property": "relaxed structure and formation energy", "method": {"name": "r²SCAN+rVV10", "program": "dft", "known_error": "On layered crystals in our tests, it missed measured formation enthalpies by 0.08 eV per atom and volumes by 1.9% on average. Its competing phases and elements may have used one too. Put on one zero, their energies agreed within 0.13 meV per atom in nine of ten, but about one magnetic run in fifty ended in another state."}, "notes": ["A learned potential took the relaxation's first steps, and DFT finished it. No distortion of lower symmetry was looked for, except any that an order of spins or orbitals brings, so the crystal may be unstable against one.", "The hull is built from a list of measured and predicted phases of these elements, in the same method. Most of those were relaxed by a learned potential and then loosely by DFT, which in a few left the potential's cell as it was.", "Without spin–orbit coupling, which lowers free atoms of Tl, Pb, Bi and Po, the cohesive energy is too high.", "A label such as Bi1 counts that element's sites, in the structure's order.", "The formation energy is relative to rhombohedral Bi, trigonal Te and trigonal Se.", "Our list of phases has no other structure of this formula, so none was compared."], "caution": "Some of these results are doubtful; see the notes after them.", "structure": {"cell": {"a": 4.346, "c": 24.463}, "sites": [["Bi", "2c", 0, 0, 0.133], ["Bi", "2d", "1/3", "2/3", 0.2818], ["Bi", "2d", "1/3", "2/3", 0.5345], ["Te", "2c", 0, 0, 0.3532], ["Te", "2d", "1/3", "2/3", 0.0623], ["Se", "2d", "1/3", "2/3", 0.7921]], "relaxed_in": "r²SCAN+rVV10", "before_relaxation": {"source": "a calculated one from the Open Quantum Materials Database", "space_group": "P-3m1", "cell": {"a": 4.401, "c": 24.43}, "sites": [["Bi", "2c", 0, 0, 0.1339], ["Bi", "2d", "1/3", "2/3", 0.2837], ["Bi", "2d", "1/3", "2/3", 0.5349], ["Te", "2c", 0, 0, 0.3558], ["Te", "2d", "1/3", "2/3", 0.0627], ["Se", "2d", "1/3", "2/3", 0.7904]]}}, "values": {"formation_energy_eV_per_atom": -0.284, "energy_above_hull_meV_per_atom": 1, "cohesive_energy_eV_per_atom": 2.84, "band_gap_eV": 0.0, "states_at_fermi_level_per_eV_per_atom": 0.04, "unenhanced_sommerfeld_coefficient_mJ_per_K2_per_mol_of_atoms": 0.09, "density_g_per_cm3": 7.98, "volume_Å3_per_atom": 33.34, "magnetic_order": "none", "formation_energy_with_spin_orbit_eV_per_atom": -0.223, "band_gap_with_spin_orbit_eV": 0.0, "states_at_fermi_level_with_spin_orbit_per_eV_per_atom": 0.06, "dimensions_of_bonding": 2, "is_polar": false, "nearest_neighbours_Å": {"Bi–Bi": 3.02, "Bi–Te": 3.05, "Bi–Se": 3.09}, "neighbours": {"Bi1": "3 Te at 3.05 Å and 3 Se at 3.11 Å [BiTe₃Se₃ octahedron]", "Bi2": "3 Te at 3.06 Å and 3 Se at 3.09 Å [BiTe₃Se₃ octahedron]", "Bi3": "3 Bi at 3.02 Å and 3 Te at 3.72 Å", "Te1": "6 Bi (3 at 3.06 and 3 at 3.72 Å)", "Te2": "3 Bi at 3.05 Å", "Se": "6 Bi (3 at 3.09 and 3 at 3.11 Å)"}, "lowest_mixture_of_other_formulas": [{"formula": "Bi2Te2Se", "space_group": "R-3m", "share_of_atoms": 0.833, "formation_energy_eV_per_atom": -0.343, "structure_is_from": "the Materials Project"}, {"formula": "Bi", "share_of_atoms": 0.167}], "energy_above_that_mixture_meV_per_atom": 1}, "notes_on_the_results": {"notes": ["The values with spin–orbit coupling rest on a further run, with no atom moved. All the others leave it out. In our tests on four compounds of Pb, formation energies lay 0.12 eV per atom below measured enthalpies on average without the coupling, and 0.03 below with it. The coupling's change in the states at the Fermi level is only rough, above all near a band's edge, since its tetrahedra aren't corrected for the bands' curvature. The states vary steeply with energy near the Fermi level, so their average can be far from the density at that level itself.", "The states at the Fermi level are averaged over about 0.1 eV. Its bands overlap so little that this average may be what gives it most of them, so they and the Sommerfeld coefficient are only rough.", "The strongest bonds, judged by their lengths, form layers, and the shortest contact between those is Bi–Te at 3.72 Å.", "The relaxed crystal is itself among the listed phases, one from OQMD.", "No moments survive from a start with parallel spins.", "It has no gap, as the valence and conduction bands overlap, by at least 0.11 eV.", "With spin–orbit coupling it has no gap, as the valence and conduction bands overlap by at least 0.08 eV. Without it there is none, as they overlap by at least 0.11 eV. The two overlaps come from different k-points, so a change in them needn't all be the coupling's.", "Its bands, in r²SCAN+rVV10, touch or overlap only slightly, and that functional can close a real gap."]}, "run_times": {"relaxation_and_ground_state": ["The learned potential PET-MAD, first guess at the structure, which DFT may not use (12 atoms): 12 s on 4 vCPUs (Intel Xeon).", "r²SCAN+rVV10 single point (12 atoms, 27 k-points, spin-polarised): 8 s on 16 vCPUs (AMD EPYC).", "r²SCAN+rVV10 single point, 2 runs (12 atoms, 144 k-points, light settings): 22 s and 32 s (spin-polarised) on 4 vCPUs (Intel Xeon).", "r²SCAN+rVV10 relaxation, 3 runs (12 atoms): from 37 s (288 k-points, 2 steps) to 46 s (98 k-points, 8 steps) on 4 vCPUs (Intel Xeon 6975P-C), summing to 2.1 min.", "r²SCAN+rVV10 single point with band energies, 3 runs (12 atoms, 144 k-points): from 12 s (bands at 8 k-points) to 72 s (bands at 22 k-points) on 4 vCPUs, summing to 1.9 min.", "r²SCAN+rVV10 single point with band energies (12 atoms, 144 k-points, bands at 232 k-points): 3 s on one H100 GPU.", "r²SCAN+rVV10 single point with density of states (12 atoms, 98 k-points, 784-point k-mesh for the density of states): 98 s on 4 vCPUs (Intel Xeon Platinum 8488C).", "r²SCAN+rVV10+SOC single point with density of states (12 atoms, 98 k-points, 784-point k-mesh for the density of states): 2.5 min on 16 vCPUs (AMD EPYC).", "r²SCAN+rVV10+SOC single point with band energies, 2 runs (12 atoms, 98 k-points): 3 s (bands at 9 k-points) and 4 s (with a search for the band edges over many further k-points) on one H100 GPU.", "Together these used 69 vCPU-minutes and 11 s of an H100."]}}